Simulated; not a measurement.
{"formula": "Ga8As7P", "space_group": "F-43m", "property": "point defect", "of": {"defect": "P vacancy"}, "method": {"name": "HSE06 supercell at one k-point, with the atoms held where r²SCAN left them after a search in PBEsol, and corrected for its size", "program": "VASP 6.6.1, with our DFT code for the band gap and the permittivities, and pydefect 0.10.1 for the correction", "known_error": "Seven anion vacancies' levels were 0.5 eV from measured ones on average."}, "notes": ["Charges from +3 to +1 were calculated, in a supercell of 64 atoms whose images lie 11.3 Å apart. There, at one mean-value k-point, away from Γ, VASP relaxed six defect structures with PBEsol, and then, with r²SCAN, the best at each charge that the defect held. A relaxation stops, often at its first step in the second functional, once it is predicted to gain under 4 meV more in the first or 8 meV in the second, and that gain is counted. One that runs out of steps may have up to 50 meV left. The size correction (after Kumagai and Oba) uses a static permittivity of 13.2.", "VASP then ran HSE06 on one of the defect's structures and on the perfect cell, with the atoms held. Those are the states that were stable in r²SCAN or might become so, and the hybrid hasn't tested any other charge. The valence-band top is the perfect cell's highest level, moved by r²SCAN's step from its k-point to the true top, and the gap of 1.5 eV is HSE06's by our DFT code.", "The remaining notes are on the crystal's structure and ground state.", "The gap in r²SCAN is typically 20 to 30% too narrow, by our tests."], "caution": "Some of these results are doubtful; see the notes after them.", "structure": {"cell": {"a": 11.278}, "sites": [["Ga", "16e", 0.1251, 0.1251, 0.1251], ["Ga", "16e", 0.6227, 0.6227, 0.6227], ["As", "4a", 0, 0, 0], ["As", "24g", -0.0001, 0.25, 0.25], ["P", "4b", 0.5, 0.5, 0.5]], "relaxed_in": "r²SCAN", "starting_structure": "an ordered model of a disordered alloy, made by putting other elements into a structure from the Materials Project or the Crystallography Open Database and relaxing it with the learned potential PET-OMat"}, "values": {"host_band_gap_eV": 1.49, "stable_charges": null, "transition_levels": [{"charges": "+1/0", "above_valence_band_eV": null, "below_conduction_band_eV": null}]}, "ground_state": {"method": "r²SCAN", "program": "our DFT code", "energy_above_hull_meV_per_atom": 3, "magnetic_order": "none"}, "notes_on_the_results": {"notes": ["The study in r²SCAN has these doubts. A separate search, for the crystal's doping limits, found this defect lower, with a formation energy at the valence-band top of 3.73 eV at a charge of −1, 4.51 eV at −2 and 5.26 eV at −3. So which charges are stable isn't settled, nor is any level or energy that this undercuts. The hybrid ran only on its structures, so a level beside a charge of +1, 0, −1, −2 and −3 isn't settled here either.", "As the Fermi level rises through the gap, the defect's charge seems to go from +1 to 0. (+1/0) is shallow: no supercell had that charge, and a hydrogen-like model with a calculated band mass of 0.085 free-electron masses binds it by under 0.01 eV. No negative state was found to be stable in the gap.", "Counting from the valence-band top, the study from r²SCAN's energies, in the same gap, has (+1/0) shallow, under 0.01 eV from the conduction-band bottom by a hydrogen-like model. Not all of that study's levels are settled.", "At a charge of +1, its 4 nearest Ga (at first 2.40 Å away) move by up to 0.6 Å outwards and 0.3 Å inwards.", "No run was made at a charge of 0, so a deeper state there isn't ruled out. No run was made at a negative charge, since the search stops where PBEsol shows no level of the defect's own for more electrons, so such a state isn't ruled out."]}, "run_times": {"this_property": ["Our DFT code, r²SCAN single point (16 atoms, 3×3×3 k-mesh): 8 s on 4 vCPUs (AMD EPYC).", "Our DFT code, HSE06 single point (16 atoms, 4×4×4 k-mesh): 50 s on 16 vCPUs (AMD EPYC).", "Our DFT code, r²SCAN single point with band energies (16 atoms, 4×4×4 k-mesh, bands at 4 k-points): 12 s on 4 vCPUs (AMD EPYC).", "Our DFT code, r²SCAN DFPT Γ-point phonons, permittivity and Born charges with their ground state (16 atoms, 4×4×4 k-mesh, 7×7×7 k-mesh for the density and further k-points of its own for the field's response): 97 s on 16 vCPUs (AMD EPYC).", "pydefect, finite-size charge corrections, 8 runs: 2 s each on 4 vCPUs (Intel Xeon), summing to 16 s.", "Its runs, timed or not, include those on the perfect crystal, and the semilocal search for the defect's structures."]}}